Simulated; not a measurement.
{"formula": "Ba2MgPt4Sb3", "space_group": "P-4m2", "property": "Mössbauer parameters", "of": {"nucleus": "121Sb"}, "method": {"name": "r²SCAN", "program": "dft", "known_error": "In our tests its isomer shifts missed 16 measured ones by 0.5 mm/s on average, and its quadrupole couplings missed 83 measured ones of various elements, three of them Sb's, by 10% in the median."}, "notes": ["The parameters are for atoms at rest. Velocities are for the γ ray of 37.13 keV. The coupling is eQVzz, for the ground level's tabulated quadrupole moment Q of −543 mb (Stone, IAEA, INDC(NDS)-0833, 2021). A site's number counts its element's sites in the structure's order.", "The isomer shift is against InSb, from the density at the nucleus by a straight line that is fitted to the measured shifts of 16 sites. In our tests that line put InSb itself at +0.47 mm/s, and not at zero. How well it ranks similar crystals hasn't been tested.", "Spin–orbit coupling is left out, which can move the gradients at and beside Pt and Sb. In our tests it moved some heavy elements' by next to nothing, and Bi's in Bi₂Se₃ by over half."], "caution": "Some of these results are doubtful; see the notes after them.", "structure": {"cell": {"a": 4.71, "c": 10.722}, "sites": [["Ba", "2g", 0, 0.5, 0.2547], ["Mg", "1a", 0, 0, 0], ["Pt", "1c", 0.5, 0.5, 0.5], ["Pt", "1d", 0, 0, 0.5], ["Pt", "2g", 0, 0.5, 0.877], ["Sb", "1b", 0.5, 0.5, 0], ["Sb", "2g", 0, 0.5, 0.6244]], "relaxed_in": "r²SCAN", "starting_structure": "a calculated one from the Alexandria database"}, "values": {"sites": {"Sb1": {"isomer_shift_mm_per_s": 1.67, "quadrupole_coupling_mm_per_s": 2.07, "Vzz_1e21_V_per_m2": -4.71, "asymmetry": 0, "Vzz_axis": "along c"}, "Sb2": {"isomer_shift_mm_per_s": 1.16, "quadrupole_coupling_mm_per_s": 1.03, "Vzz_1e21_V_per_m2": -2.35, "asymmetry": 0.73, "Vzz_axis": "at right angles to c"}}, "mean_isomer_shift_mm_per_s": 1.33}, "ground_state": {"method": "r²SCAN", "program": "dft", "energy_above_hull_meV_per_atom": 37, "magnetic_order": "none"}, "notes_on_the_results": {"notes": ["At Sb2, a coarser mesh of k-points changes the quadrupole coupling by 0.11 mm/s.", "By Löwdin's projections, Sb1's valence shell holds 1.57 s and 3.68 p electrons, of which the p orbital along the axis of Vzz holds 1.20 electrons, and the two across it 1.24 each on average; Sb2's valence shell holds 1.56 s and 3.41 p electrons, of which the p orbital along the axis of Vzz holds 1.15 electrons, and the two across it 1.13 each on average. These counts move charge from anions to cations, so they compare only between sites with like neighbours, and to about 0.03 electron. In our tests an imbalance of under 0.2 electron followed the gradient poorly. In a few test crystals an s electron was worth about −19 mm/s of shift, and a p electron +1."]}, "run_times": {"this_property": ["r²SCAN single point with electric field gradients (10 atoms, 1,620 k-points): 28 s on 16 vCPUs (AMD EPYC).", "r²SCAN single point with electric field gradients (10 atoms, 768 k-points): 53 s on 4 vCPUs (AMD EPYC).", "r²SCAN single point (10 atoms, 384 k-points): 50 s on 4 vCPUs (AMD EPYC).", "Together these used 14 vCPU-minutes."]}}